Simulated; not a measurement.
{"formula": "RhIr2Zn3Ga3", "space_group": "P-62m", "property": "Mössbauer parameters", "of": {"nucleus": "193Ir"}, "method": {"name": "r²SCAN", "program": "dft", "known_error": "These runs use's own PAW data, which differ from the ground state's."}, "notes": ["Spin–orbit coupling is left out, which can move the gradients at and beside Ir. In our tests it moved some heavy elements' by next to nothing, and Bi's in Bi₂Se₃ by over half."], "structure": {"cell": {"a": 7.108, "c": 2.975}, "sites": [["Rh", "1a", 0, 0, 0], ["Ir", "2d", "1/3", "2/3", 0.5], ["Zn", "3f", 0.3841, 0, 0], ["Ga", "3g", 0.7127, 0, 0.5]], "relaxed_in": "r²SCAN", "starting_structure": "a calculated one from the Alexandria database"}, "values": {"sites": {"Ir": {"isomer_shift_mm_per_s": -0.29, "quadrupole_splitting_mm_per_s": -1.31, "Vzz_1e21_V_per_m2": -8.51, "asymmetry": 0, "Vzz_axis": "along c"}}}, "ground_state": {"method": "r²SCAN", "program": "dft", "energy_above_hull_meV_per_atom": 109, "magnetic_order": "none"}, "notes_on_the_results": {"notes": ["The parameters are for atoms at rest. Velocities are for the γ ray of 73 keV. The splitting has the sign of eQVzz, for the ground level's tabulated quadrupole moment Q of +751 mb (Stone, IAEA, INDC(NDS)-0833, 2021).", "By Löwdin's projections in the DFT code, Ir's d orbitals hold 8.36 electrons, and dxy + dx²−y² − (dxz + dyz)/2 − dz² is +0.01, with z along the axis of Vzz. These counts move charge from anions to cations, so they compare only between sites with like neighbours, and to about 0.03 electron. A positive imbalance makes Vzz more positive, but uneven p orbitals, which aren't counted, often outweigh it.", "The isomer shift is against Ir metal, from the density at the nucleus by a straight line that is fitted to the measured shifts of 7 sites. So few sites make the known error itself unsure, and five of them are complex ions, which we calculated in salts of our own choice."]}, "run_times": {"this_property": ["r²SCAN single point with electric field gradients (9 atoms, 3,888 k-points): 2.2 min on 4 vCPUs (Intel Xeon).", "r²SCAN single point with electric field gradients on a coarser k-mesh as a check (9 atoms, 1,701 k-points): 71 s on 4 vCPUs (Intel Xeon).", "r²SCAN single point (9 atoms, 833 k-points): 32 s on 4 vCPUs (Intel Xeon).", "Together these used 16 vCPU-minutes."]}}